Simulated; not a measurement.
{"formula": "Ba3Sb4", "space_group": "Fdd2", "property": "surface energy and band edges", "of": {"face": "(1 3 0)", "termination": "Sb, with Sb at 0.12 Å and 3 Ba at 0.59 Å beneath it as cut"}, "method": {"name": "r²SCAN+rVV10 on a slab, with HSE06 for the band edges that are marked so", "program": "dft", "known_error": "In our tests on ten faces, ionisation energies were on average 0.4 eV off in HSE06 and 0.8 in r²SCAN, and up to 1.1 and 1.7 too low (MgO), and seven faces' affinities 0.3 and 0.4 eV off on average, and up to 0.9 and 1.2; the surface energy is untested."}, "notes": ["The band edges are the crystal's own, and leave out the face's states in the gap.", "The cut breaks 13.4 Ba–Sb (3.53 to 3.70 Å) and 1.1 Sb–Sb (2.84 Å) bonds per nm², for the two new faces together.", "The slab is bare and stoichiometric. A learned potential (PET-OMat) chose its cut and starting positions, from which r²SCAN+rVV10 relaxed it, with its middle held. A reconstruction may have been missed.", "The values leave out spin–orbit coupling.", "The remaining notes are on the crystal's structure and ground state.", "Without spin–orbit coupling, a narrow gap in r²SCAN+rVV10 of a compound of Sb, Te, Hg or Tl can be too wide as well as too narrow."], "caution": "Some of these results are doubtful; see the notes after them.", "values": {"surface_energy_J_per_m2": 0.54, "ionisation_energy_eV": 3.87, "electron_affinity_eV": 3.3, "ionisation_energy_hse06_eV": 3.99, "electron_affinity_hse06_eV": 3.17, "gap_at_face_eV": 0.24, "filled_surface_states_above_valence_top_eV": 0.33, "tensile_surface_stress_averaged_over_directions_N_per_m": 0.5, "outer_atoms_move_out_from_slab_middle_A": {"Sb": {"least": -0.55, "greatest": 0.14}}}, "structure": {"cell": {"a": 16.561, "b": 20.052, "c": 6.666}, "sites": [["Ba", "8a", 0, 0, 0], ["Ba", "16b", 0.0033, 0.1664, 0.47], ["Sb", "16b", 0.0837, 0.3311, 0.4737], ["Sb", "16b", 0.0881, 0.496, 0.0035]], "relaxed_in": "r²SCAN+rVV10", "starting_structure": "a calculated one, made by putting other elements into a structure from the Materials Project or the Crystallography Open Database and relaxing it with the learned potential PET-OMat", "slab": {"atoms": 84, "thickness_A": 18.6, "surface_cell": {"a": 6.67, "b": 26.79, "gamma": 90.0}}}, "ground_state": {"method": "r²SCAN+rVV10", "program": "dft", "energy_above_hull_meV_per_atom": 0, "magnetic_order": "none"}, "notes_on_the_results": {"notes": ["Relaxing forms new Sb–Sb bonds of 2.87 Å in place of severed ones.", "It moves Sb atoms by up to 1.1 Å, so the values are of a face that has rearranged, and may no longer end as it was cut.", "The surface stress isn't converged with thickness: a thinner slab gives 0.2 N/m.", "Another cut of this face gives 0.56 J/m², as the mean of its two sides."]}, "run_times": {"this_property": ["The learned potential PET-OMat, first guess at the structure, which DFT may not use (14 atoms): 9 s on 4 vCPUs (AMD EPYC).", "The learned potential PET-OMat, screening and relaxations of candidate slabs, 3 runs (at most 128 atoms): from 77 s (1 face) to 5.8 min (16 faces) on 16 vCPUs, summing to 8.5 min.", "r²SCAN+rVV10 relaxation in a fixed cell, 10 runs (cell with vacuum): from 51 s (28 atoms, 12 k-points, 7 steps) to 6.8 min (84 atoms, 10 k-points, 10 steps) on 16 vCPUs, summing to 34 min.", "r²SCAN+rVV10 single point, 21 runs: from 19 s (28 atoms, 6 k-points, cell with vacuum) to 7.6 min (84 atoms, 27 k-points, cell with vacuum) on 16 vCPUs, summing to 44 min.", "r²SCAN+rVV10 single point (14 atoms, 75 k-points): 30 s on 4 vCPUs (AMD EPYC).", "r²SCAN+rVV10 single point with band energies, 4 runs (cell with vacuum): from 1.8 min (42 atoms, 15 k-points, bands at 17 k-points) to 12 min (84 atoms, 27 k-points, bands at 11 k-points) on 16 vCPUs, summing to 30 min.", "r²SCAN+rVV10 single point with band energies (14 atoms, 45 k-points, bands at 1 k-point): 29 s on 4 vCPUs (AMD EPYC).", "HSE06 single point with band energies (14 atoms, 45 k-points, bands at 1 k-point): 22 s on 32 vCPUs (AMD EPYC).", "HSE06 single point with band energies (14 atoms, 45 k-points, bands at 1 k-point): 52 s on 32 vCPUs (AMD EPYC).", "HSE06 single point, 4 runs (cell with vacuum): from 91 s (28 atoms, 6 k-points) to 9.2 min (56 atoms, 4 k-points) on 16 vCPUs (AMD EPYC), summing to 18 min.", "Together these used 37 vCPU-hours.", "These runs were for 5 cuts of its faces together."]}}